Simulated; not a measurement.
{"formula": "Au7GaSn2Sb2", "space_group": "I4/mmm", "property": "Mössbauer parameters", "of": {"nucleus": "197Au"}, "method": {"name": "r²SCAN", "program": "dft", "known_error": "Those of linear gold(I) were 11 to 38% too small, and those of square-planar gold(III) up to 1.9 mm/s off, most of all where the measured one is near zero."}, "notes": ["Spin–orbit coupling is left out, which can move the gradients at and beside Au, Sn and Sb. In our tests it moved some heavy elements' by next to nothing, and Bi's in Bi₂Se₃ by over half.", "The line was fitted to shifts from −1.47 to +2.45 mm/s, so one outside that range may be further off."], "structure": {"cell": {"a": 4.103, "c": 32.323}, "sites": [["Au", "2a", 0, 0, 0], ["Au", "4e", 0, 0, 0.2037], ["Au", "8g", 0, 0.5, 0.0642], ["Ga", "2b", 0, 0, 0.5], ["Sn", "4e", 0, 0, 0.1208], ["Sb", "4e", 0, 0, 0.2873]], "relaxed_in": "r²SCAN", "starting_structure": "a calculated one from the Alexandria database"}, "values": {"sites": {"Au1": {"isomer_shift_mm_per_s": null, "quadrupole_splitting_mm_per_s": -0.58, "Vzz_1e21_V_per_m2": -5.45, "asymmetry": 0, "Vzz_axis": "along c"}, "Au2": {"isomer_shift_mm_per_s": null, "quadrupole_splitting_mm_per_s": -1.56, "Vzz_1e21_V_per_m2": -14.7, "asymmetry": 0, "Vzz_axis": "along c (along its bonds to Sb and Sn)"}, "Au3": {"isomer_shift_mm_per_s": null, "quadrupole_splitting_mm_per_s": -0.71, "Vzz_1e21_V_per_m2": -6.66, "asymmetry": 0.24, "Vzz_axis": "at right angles to c"}}}, "ground_state": {"method": "r²SCAN", "program": "dft", "energy_above_hull_meV_per_atom": 89, "magnetic_order": "none"}, "notes_on_the_results": {"notes": ["The parameters are for atoms at rest. Velocities are for the γ ray of 77.3 keV. The splitting has the sign of eQVzz, for the ground level's tabulated quadrupole moment Q of +547 mb (Stone, IAEA, INDC(NDS)-0833, 2021). A site's number counts its element's sites in the structure's order.", "At Au1 the isomer shift comes out as +0.93 mm/s.", "At Au2 the isomer shift comes out as +3.31 mm/s.", "At Au3 the isomer shift comes out as +1.61 mm/s.", "By Löwdin's projections in the DFT code, Au1's d orbitals hold 9.68 electrons, and dxy + dx²−y² − (dxz + dyz)/2 − dz² is −0.02, with z along the axis of Vzz; Au2's d orbitals hold 9.59 electrons, and dxy + dx²−y² − (dxz + dyz)/2 − dz² is +0.07, with z along the axis of Vzz; Au3's d orbitals hold 9.67 electrons, and dxy + dx²−y² − (dxz + dyz)/2 − dz² is +0.02, with z along the axis of Vzz. These counts move charge from anions to cations, so they compare only between sites with like neighbours, and to about 0.03 electron. A positive imbalance makes Vzz more positive, but uneven p orbitals, which aren't counted, often outweigh it.", "The isomer shift is against a source in Pt, from the density at the nucleus by a straight line that is fitted to the measured shifts of 12 sites. It misses those by nearly a fifth of their range, so the shift isn't given as a value."]}, "run_times": {"this_property": ["r²SCAN single point with electric field gradients (12 atoms, 676 k-points): 80 s on 4 vCPUs (Intel Xeon).", "r²SCAN single point with electric field gradients on a coarser k-mesh as a check (12 atoms, 324 k-points): 59 s on 4 vCPUs (Intel Xeon).", "r²SCAN single point (12 atoms, 324 k-points): 58 s on 4 vCPUs (Intel Xeon).", "Together these used 13 vCPU-minutes."]}}